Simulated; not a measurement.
{"formula": "La2Cu4SnGe3", "space_group": "P-4m2", "property": "band gap", "method": {"name": "HSE06, without phonons or spin–orbit coupling", "program": "dft", "known_error": "In our tests HSE06 closed several narrow gaps, of up to 0.3 eV, and an optical one of 0.75 eV. A zero can also be false where the real crystal has a lower symmetry."}, "structure": {"cell": {"a": 4.293, "c": 10.259}, "sites": [["La", "2g", 0, 0.5, 0.2334], ["Cu", "1a", 0, 0, 0], ["Cu", "1b", 0.5, 0.5, 0], ["Cu", "2g", 0, 0.5, 0.6417], ["Sn", "1c", 0.5, 0.5, 0.5], ["Ge", "1d", 0, 0, 0.5], ["Ge", "2g", 0, 0.5, 0.877]], "relaxed_in": "r²SCAN", "starting_structure": "a calculated one from the Alexandria database"}, "values": {"band_gap_eV": 0.0, "band_gap_with_spin_orbit_eV": null}, "ground_state": {"method": "r²SCAN", "program": "dft", "energy_above_hull_meV_per_atom": 33, "band_gap_eV": 0.0, "band_gap_with_spin_orbit_eV": 0.0, "magnetic_order": "none"}, "notes_on_the_results": {"notes": ["HSE06 with spin–orbit coupling wasn't run, since so plain a metal would have no gap with it either."]}, "run_times": {"this_property": ["HSE06 single point with band energies (10 atoms, 147 k-points, bands at 10 k-points): 41 s on 16 vCPUs (AMD EPYC)."]}}